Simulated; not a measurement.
{"formula": "Th7Ni3", "space_group": "P6_3mc", "property": "plasma frequency and Fermi velocity", "method": {"name": "r²SCAN", "program": "The DFT code and BoltzTraP2 26.3.1", "known_error": "In our tests on 28 metals, its plasma frequencies missed the measured ones by 13% in the median and were mostly too high, most of all in the magnets Fe and FeSn, at 1.7 and 2.6 times the measured."}, "notes": ["BoltzTraP2 interpolated the bands from 1650 irreducible k-points. The sums over the Fermi surface are at 300 K, without spin–orbit coupling. The plasma frequency is Drude's, unscreened. All electrons are taken to have one mean free path λ, which isn't calculated. Correlations that make electrons heavier are left out."], "values": {"plasma_frequency_eV": 2.19, "rms_fermi_velocity_1e5_m_per_s": 2.08, "resistivity_times_mean_free_path_1e-16_ohm_m2": 23.2, "lowest_plasma_frequency_eV": 2.09, "highest_plasma_frequency_eV": 2.23, "resistivity_times_mean_free_path_along_best_axis_1e-16_ohm_m2": 22.1, "resistivity_times_mean_free_path_along_worst_axis_1e-16_ohm_m2": 26.1}, "structure": {"cell": {"a": 9.817, "c": 6.207}, "sites": [["Th", "2b", "1/3", "2/3", 0], ["Th", "6c", 0.1272, 0.8728, 0.1639], ["Th", "6c", 0.4555, 0.5445, 0.4667], ["Ni", "6c", 0.1861, 0.8139, 0.7304]], "relaxed_in": "r²SCAN", "starting_structure": "a measured one from the Crystallography Open Database"}, "ground_state": {"method": "r²SCAN", "program": "dft", "energy_above_hull_meV_per_atom": 0, "magnetic_order": "none"}, "notes_on_the_results": {"notes": ["The plasma frequency is 2.23 eV in the ab plane and 2.09 along c, with a root mean square of 2.19. On their own k-mesh, these sums have 1.10 states per eV and atom at the Fermi level.", "The resistivity times λ is 22.1 × 10⁻¹⁶ Ω m² in the ab plane and 26.1 along c, with a harmonic mean of 23.2."]}, "run_times": {"this_property": ["r²SCAN single point with band energies, 13 runs (20 atoms, 112 k-points): from 32 s (bands at 25 k-points) to 4.3 min (bands at 320 k-points) on 16 vCPUs (AMD EPYC), summing to 34 min.", "BoltzTraP2, band interpolation and Boltzmann transport, 6 runs (20 atoms): from 3 s (15 bands, 48 irreducible k-points) to 26 s (15 bands, 1,650 irreducible k-points) on 4 vCPUs (AMD EPYC), summing to 49 s.", "Together these used 9.1 vCPU-hours."]}}